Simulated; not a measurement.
{"formula": "C2H12F5N6Sb", "space_group": "C2/m", "property": "spin–orbit splittings at the band edges", "method": {"name": "r²SCAN with spin–orbit coupling", "program": "dft", "known_error": "In our tests on 11 semiconductors with no atom heavier than tellurium, r²SCAN's split-off energies were typically 5% under the measured ones (in Carrier and Wei, arXiv:cond-mat/0403409), while its gaps are usually too narrow, and its spin splittings have had only one test against measurement (Sakano et al., arXiv:1205.3005)."}, "notes": ["The bands, and so the gap, were made self-consistent with spin–orbit coupling, with no atom moved.", "The crystal has an inversion, which with time reversal keeps every level twofold, so no band's spins are split.", "Coordinates of k are in the reciprocal axes of the conventional cell.", "The remaining notes are on the crystal's structure and ground state.", "In a crystal of molecules, the gap in r²SCAN+rVV10 was typically 35 to 45% narrower than by G₀W₀ in our tests."], "structure": {"cell": {"a": 15.875, "b": 8.418, "c": 9.466, "beta": 124.34}, "sites": [["Sb", "4i", 0.1542, 0, 0.1245], ["C", "4i", 0.1858, 0, 0.6452], ["C", "4i", 0.4905, 0, 0.1966], ["N", "4i", 0.2141, 0, 0.8078], ["N", "4i", 0.4209, 0, 0.7875], ["N", "8j", 0.0537, 0.3626, 0.8119], ["N", "8j", 0.171, 0.1372, 0.5647], ["H", "8j", 0.0177, 0.2615, 0.8068], ["H", "8j", 0.1127, 0.3947, 0.2226], ["H", "8j", 0.1219, 0.3586, 0.8257], ["H", "8j", 0.155, 0.1394, 0.4445], ["H", "8j", 0.1876, 0.2403, 0.6302], ["H", "8j", 0.2339, 0.1045, 0.872], ["F", "4i", 0.2627, 0, 0.3677], ["F", "8j", 0.1017, 0.1714, 0.2174], ["F", "8j", 0.2543, 0.1686, 0.1347]], "relaxed_in": "r²SCAN+rVV10", "starting_structure": "a measured one from the Crystallography Open Database"}, "values": {"r²SCAN_gap_without_the_coupling_eV": 5.46, "r²SCAN_gap_with_the_coupling_eV": 5.45, "valence_top_at": "near k = (0.96, 0.37, −0.5)", "conduction_bottom_at": "zone-boundary point k = (0, 0, 0.5)", "valence_spin_splitting_meV": 0, "valence_spin_splitting_coefficient_α_eV_Å": 0, "conduction_spin_splitting_meV": 0, "conduction_spin_splitting_coefficient_α_eV_Å": 0}, "ground_state": {"method": "r²SCAN+rVV10", "program": "dft", "energy_above_hull_meV_per_atom": 7, "magnetic_order": "none"}, "notes_on_the_results": {"notes": ["Without the coupling, neither edge is a threefold level that lies clear of the other bands, so no split-off energy is given.", "The remaining notes are on the crystal's structure and ground state.", "Its volume ends 7% smaller than in the measured structure from which it began. The calculation leaves out thermal and zero-point expansion."]}, "run_times": {"this_property": ["r²SCAN single point, 2 runs (52 atoms): 4 s (24 k-points) and 22 s (72 k-points) on 16 vCPUs.", "r²SCAN single point with band energies, 3 runs (52 atoms, 24 k-points): from 9 s (bands at 11 k-points) to 45 s (bands at 66 k-points) on 16 vCPUs (Intel Xeon), summing to 84 s.", "r²SCAN+SOC single point with band energies (52 atoms, 24 k-points, with a search for the band edges over many further k-points): 18 s on 16 vCPUs (AMD EPYC).", "Together these used 34 vCPU-minutes."]}}